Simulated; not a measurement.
{"material": "La(111) on TaC(110) (rock salt structure)", "family": "metal films on conducting carbides and nitrides", "design": {"metal": "La(111)", "substrate": "TaC(110)"}, "interface": "La(111) on TaC(110) (rock salt structure)", "metal_structure": "fcc", "model": "A clean film on a clean face, at 0 K. It is strained to a common cell with at least six of its atoms to a layer, and never to a smaller one or a multiple of that, even where the two lattices match, so it usually meets the face at many different sites. The work of adhesion is the work to part them, or twice the metal's surface energy if that is less. The contact angle follows from it by the Young–Dupré equation.", "method": "r²SCAN+rVV10 with PAW at 450 eV, in the DFT code. The learned potential PET-MAD searched for the face's reconstruction and the film's placing, and DFT relaxed the lowest that it found, with the ceramic's lower half held and the film's outer layers rigid. There is no dipole correction. Each material's crystal and surface energy, and an insulator's band edges, were calculated once beforehand, and aren't among this design's timed runs.", "check_against_measurements": {"summary": "The work of adhesion was compared with published wetting, mostly read at second hand (Samsonov 1980, Xiao 1996, Nicholas 1998, Frage 2002, and others). Nearly all is of liquid drops, whose works were divided by 0.78, the median ratio of the liquids' measured tensions to the calculated surface energies. Only six pairs on these crystals were scored, too few for a verdict. Changes between Ag, Cu, Co and Ni on TiN were 0.89 J/m² off, against 1.68 for predicting none. The one change of substrate was 2.7 J/m² off, against a single doubtful angle for Co on ZrN, so the least change is supported only for a change of metal. On TiN and TiC, Ag, Cu, Co and Sn came out 0.5 to 1.2 J/m² too high. Pairs that reacted in the laboratory or were disputed were left out, though some are allowed here, such as Co on TiC. The angle was not scored, and the height is unchecked. Those six are all on the rock salt structure. Two that were found later, Cu on Mo₂C and Ag on Ti₂SnC, were missed by 0.1 and 0.2 J/m². The second was calculated to wet fully, so its value is just twice silver's surface energy. The other structures are unchecked, as are films of Sb, Bi and compounds.", "properties": {"work of adhesion": {"bar": "missed, with an error in a change of 1.30 J/m² where at most 0.45 was allowed, on 4 independent changes where 8 were needed", "least_change_taken_as_resolved": "1.5 J/m²"}}}, "caution": "Some of these results are doubtful; see the notes after them.", "work_of_adhesion_J_per_m2": 1.7, "work_to_part_J_per_m2": 4.14, "work_to_part_before_sides_relax_J_per_m2": 4.81, "work_to_part_by_PET_MAD_J_per_m2": 3.89, "contact_angle_degrees": 0, "metal_surface_energy_J_per_m2": 0.85, "ceramic_surface_energy_mean_of_both_faces_J_per_m2": 3.75, "first_layer_above_highest_ceramic_atom_angstrom": 2.18, "first_layer_to_nearest_ceramic_atom": {"La–C": {"least_angstrom": 2.53, "mean_angstrom": 2.8}, "La–Ta": {"least_angstrom": 3.15, "mean_angstrom": 3.36}}, "area_angstrom2": 84.2, "film_principal_strains": [0.0323, -0.0167], "angle_as_laid_between_film_shortest_in_plane_bond_and_face_shortest_repeat_degrees": 31.2, "k_mesh": [4, 2, 1], "structure_relaxed_by_PET_MAD": {"cell_angstrom": [[-6.299, 0.0, 0.0], [-3.15, -13.363, 0.0], [0.0, 0.0, 30.394]], "elements": ["C", "C", "C", "C", "C", "C", "Ta", "Ta", "Ta", "Ta", "Ta", "Ta", "C", "C", "C", "C", "C", "C", "Ta", "Ta", "Ta", "Ta", "Ta", "Ta", "C", "C", "C", "C", "C", "C", "Ta", "Ta", "Ta", "Ta", "Ta", "Ta", "C", "C", "C", "C", "C", "C", "Ta", "Ta", "Ta", "Ta", "Ta", "Ta", "C", "C", "C", "C", "C", "C", "Ta", "Ta", "Ta", "Ta", "Ta", "Ta", "C", "C", "C", "C", "C", "C", "Ta", "Ta", "Ta", "Ta", "Ta", "Ta", "La", "La", "La", "La", "La", "La", "La", "La", "La", "La", "La", "La", "La", "La", "La", "La", "La", "La", "La", "La", "La", "La", "La", "La", "La", "La", "La", "La"], "positions_angstrom": [[-6.299, -6.68, 5.5], [-6.299, -2.226, 5.5], [-3.149, -6.68, 5.5], [-3.149, -2.226, 5.5], [-6.299, -11.134, 5.5], [-3.149, -11.134, 5.5], [-6.299, -8.906, 5.688], [-6.299, -4.452, 5.688], [-3.149, -8.906, 5.688], [-3.149, -4.452, 5.688], [-6.299, -13.361, 5.688], [-3.149, -13.361, 5.688], [-4.724, -8.907, 7.068], [-4.724, -4.453, 7.068], [-7.874, -8.907, 7.068], [-1.574, -4.453, 7.068], [-4.724, -13.361, 7.068], [-7.874, -13.361, 7.068], [-4.724, -6.679, 6.974], [-4.724, -2.225, 6.974], [-7.874, -6.679, 6.974], [-1.574, -2.225, 6.974], [-4.724, -11.134, 6.974], [-7.874, -11.134, 6.974], [-6.299, -6.681, 8.652], [-6.299, -2.227, 8.652], [-3.15, -6.681, 8.652], [-3.15, -2.227, 8.652], [-6.299, -11.136, 8.652], [-3.15, -11.136, 8.652], [-6.299, -8.908, 8.652], [-6.299, -4.454, 8.652], [-3.15, -8.908, 8.652], [-3.15, -4.454, 8.652], [-3.15, 0.0, 8.652], [0.0, 0.0, 8.652], [-4.726, -8.913, 10.241], [-4.726, -4.455, 10.224], [-7.874, -8.912, 10.241], [-1.577, -4.455, 10.224], [-1.577, 0.004, 10.24], [-4.724, 0.004, 10.24], [-4.724, -6.689, 10.2], [-4.722, -2.22, 10.197], [-1.574, -6.689, 10.202], [-1.576, -2.22, 10.197], [-4.725, -11.137, 10.238], [-7.869, -11.136, 10.245], [-6.299, -6.694, 11.799], [-6.3, -2.236, 11.794], [-3.15, -6.678, 11.8], [-3.15, -2.22, 11.795], [-6.298, -11.138, 11.887], [-3.148, -11.138, 11.854], [-6.301, -8.924, 11.895], [-6.302, -4.464, 11.852], [-3.15, -8.909, 11.892], [-3.152, -4.453, 11.853], [-6.301, -13.351, 11.898], [-3.152, -13.364, 11.887], [-4.726, -8.902, 13.423], [-4.731, -4.46, 13.404], [-7.877, -8.897, 13.426], [-1.582, -4.456, 13.403], [-4.73, -13.379, 13.422], [-7.877, -13.384, 13.42], [-4.727, -6.666, 13.232], [-4.722, -2.251, 13.228], [-1.572, -6.661, 13.232], [-1.58, -2.248, 13.226], [-4.694, -11.138, 13.325], [-7.902, -11.14, 13.336], [-9.368, -11.199, 16.645], [-12.593, -9.031, 15.458], [-9.443, -8.314, 15.433], [-9.444, -13.975, 15.414], [-12.605, -13.266, 15.477], [-15.757, -18.138, 15.418], [-12.61, -17.478, 15.419], [-11.514, -10.88, 18.839], [-8.132, -8.896, 19.182], [-11.248, -6.876, 18.772], [-11.198, -14.815, 18.897], [-14.414, -12.723, 19.106], [-11.481, -18.643, 18.903], [-14.498, -16.574, 18.881], [-13.994, -10.96, 21.874], [-10.844, -9.05, 21.874], [-7.694, -7.142, 21.874], [-13.994, -14.777, 21.874], [-10.844, -12.868, 21.874], [-13.994, -18.595, 21.874], [-10.844, -16.686, 21.874], [-9.794, -10.96, 24.894], [-12.944, -9.05, 24.894], [-9.794, -7.142, 24.894], [-9.794, -14.777, 24.894], [-12.944, -12.868, 24.894], [-16.093, -18.595, 24.894], [-12.944, -16.686, 24.894]]}, "structure_relaxed_by_DFT": {"cell_angstrom": [[-6.299, 0.0, 0.0], [-3.15, -13.363, 0.0], [0.0, 0.0, 30.394]], "elements": ["C", "C", "C", "C", "C", "C", "Ta", "Ta", "Ta", "Ta", "Ta", "Ta", "C", "C", "C", "C", "C", "C", "Ta", "Ta", "Ta", "Ta", "Ta", "Ta", "C", "C", "C", "C", "C", "C", "Ta", "Ta", "Ta", "Ta", "Ta", "Ta", "C", "C", "C", "C", "C", "C", "Ta", "Ta", "Ta", "Ta", "Ta", "Ta", "C", "C", "C", "C", "C", "C", "Ta", "Ta", "Ta", "Ta", "Ta", "Ta", "C", "C", "C", "C", "C", "C", "Ta", "Ta", "Ta", "Ta", "Ta", "Ta", "La", "La", "La", "La", "La", "La", "La", "La", "La", "La", "La", "La", "La", "La", "La", "La", "La", "La", "La", "La", "La", "La", "La", "La", "La", "La", "La", "La"], "positions_angstrom": [[-6.299, -6.68, 5.5], [-6.299, -2.226, 5.5], [-3.149, -6.68, 5.5], [-3.149, -2.226, 5.5], [-6.299, -11.134, 5.5], [-3.149, -11.134, 5.5], [-6.299, -8.906, 5.688], [-6.299, -4.452, 5.688], [-3.149, -8.906, 5.688], [-3.149, -4.452, 5.688], [-6.299, -13.361, 5.688], [-3.149, -13.361, 5.688], [-4.724, -8.907, 7.068], [-4.724, -4.453, 7.068], [-7.874, -8.907, 7.068], [-1.574, -4.453, 7.068], [-4.724, -13.361, 7.068], [-7.874, -13.361, 7.068], [-4.724, -6.679, 6.974], [-4.724, -2.225, 6.974], [-7.874, -6.679, 6.974], [-1.574, -2.225, 6.974], [-4.724, -11.134, 6.974], [-7.874, -11.134, 6.974], [-6.299, -6.681, 8.652], [-6.299, -2.227, 8.652], [-3.15, -6.681, 8.652], [-3.15, -2.227, 8.652], [-6.299, -11.136, 8.652], [-3.15, -11.136, 8.652], [-6.299, -8.908, 8.652], [-6.299, -4.454, 8.652], [-3.15, -8.908, 8.652], [-3.15, -4.454, 8.652], [-3.15, 0.0, 8.652], [0.0, 0.0, 8.652], [-4.725, -8.913, 10.234], [-4.724, -4.456, 10.219], [-7.872, -8.914, 10.235], [-1.574, -4.456, 10.219], [-1.576, 0.002, 10.233], [-4.723, 0.002, 10.233], [-4.727, -6.688, 10.25], [-4.723, -2.225, 10.246], [-1.574, -6.686, 10.247], [-1.577, -2.225, 10.246], [-4.714, -11.136, 10.283], [-7.885, -11.137, 10.276], [-6.296, -6.686, 11.788], [-6.3, -2.237, 11.794], [-3.15, -6.677, 11.798], [-3.148, -2.228, 11.785], [-6.299, -11.139, 11.864], [-3.151, -11.138, 11.835], [-6.299, -8.933, 11.887], [-6.297, -4.454, 11.863], [-3.15, -8.903, 11.879], [-3.149, -4.461, 11.865], [-6.3, -13.344, 11.885], [-3.151, -13.373, 11.878], [-4.723, -8.894, 13.441], [-4.724, -4.456, 13.429], [-7.875, -8.894, 13.436], [-1.576, -4.459, 13.426], [-4.726, -13.387, 13.443], [-7.875, -13.382, 13.427], [-4.73, -6.685, 13.238], [-4.716, -2.236, 13.225], [-1.563, -6.678, 13.226], [-1.583, -2.232, 13.23], [-4.695, -11.14, 13.315], [-7.908, -11.14, 13.308], [-9.587, -11.178, 16.715], [-12.619, -9.038, 15.466], [-9.429, -8.299, 15.449], [-9.423, -13.979, 15.437], [-12.63, -13.256, 15.462], [-15.754, -17.992, 15.402], [-12.602, -17.628, 15.411], [-11.793, -10.804, 18.985], [-8.483, -8.88, 19.195], [-11.613, -6.996, 18.894], [-11.57, -14.825, 18.918], [-14.657, -12.803, 19.16], [-11.578, -18.55, 19.129], [-14.73, -16.534, 19.085], [-13.78, -10.937, 22.03], [-10.63, -9.028, 22.03], [-7.48, -7.119, 22.03], [-13.78, -14.755, 22.03], [-10.63, -12.846, 22.03], [-13.78, -18.573, 22.03], [-10.63, -16.664, 22.03], [-9.58, -10.937, 25.05], [-12.73, -9.028, 25.05], [-9.58, -7.119, 25.05], [-9.58, -14.755, 25.05], [-12.73, -12.846, 25.05], [-15.88, -18.573, 25.05], [-12.73, -16.664, 25.05]]}, "work_of_adhesion_is_capped": "The calculated work to part is larger than the metal's own work of cohesion, so the work of adhesion is the latter. The work to part is the interface's, and a margin of under about 0.1 J/m² doesn't settle which would break first.", "notes_on_the_results": {"warnings": ["The first layer's atoms have moved sideways against one another by 0.7 Å in rms, so that layer has turned or rearranged under the rest of the film, and the results are for that structure. In PET-MAD this placing takes 3.89 J/m² to part, against a median of 3.89 for all 16."]}, "run_times": ["search of a film's placings with PET-MAD (100 atoms): 54 s on 16 vCPUs (Intel Xeon).", "r²SCAN+rVV10 relaxation of a slab, 5 runs (28 to 100 atoms): 101 to 675 s each on 16 vCPUs (AMD EPYC, Intel Xeon)."]}